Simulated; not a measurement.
{"formula": "SrUF6", "space_group": "Fm-3m", "property": "magnetic ground state among collinear orders", "method": {"name": "r²SCAN+U (U = 1 eV on uranium)", "program": "dft", "known_error": "On oxides and halides of Ce and uranium we have tested it on only two measured magnets, which are too few to give its error."}, "notes": ["The moments are spins alone, and a site's is that within a sphere whose radius is about 0.4 of its atom's shortest bond.", "The values with spin–orbit coupling rest on a further run, with no atom moved and the spins started along c. All the others leave it out. A small change in an actinide's spin doesn't show that the coupling matters little.", "The moments on uranium are the spins alone, without the orbital moment, which opposes the spin and is usually as large or larger. The real moments on uranium, and their order, may be quite different, or they may vanish.", "In our tests on UO₂, CeO₂ and CeF₃, the gap in r²SCAN+U was about 1 to 3 eV too narrow (against the measured gaps in Chen and Kaltsoyannis, J. Phys. Chem. C 126, 11426, 2022; Lukens et al., Chemical Science, 2023; and Itoh et al., Journal of Luminescence, 2009).", "With spin–orbit coupling a gap in r²SCAN+U is usually too narrow, so it needn't be nearer the real one than the gap without."], "caution": "Some of these results are doubtful; see the notes after them.", "structure": {"cell": {"a": 9.212}, "sites": [["Sr", "4a", 0, 0, 0], ["U", "4b", 0.5, 0.5, 0.5], ["F", "24e", 0.2624, 0, 0]], "relaxed_in": "r²SCAN+U (U = 1 eV on uranium)", "starting_structure": "a calculated one from the Alexandria database"}, "values": {"magnetic_order": "ferromagnetic", "kind_of_order_is_decided_in_this_method": false, "net_moment_μB_per_formula_unit": 2.0, "magnetisation_T": 0.12, "site_moments_μB": {"U": 1.67}, "with_spin_orbit": {"sizes_of_spin_moments_μB": {"U": 1.57}, "net_spin_moment_μB_per_formula_unit": 1.9}, "without_it_on_the_same_k_points": {"sizes_of_spin_moments_μB": {"U": 1.67}, "net_spin_moment_μB_per_formula_unit": 2.0}, "list_of_orders": [{"order": "spins opposed in 2/3 of the U–U pairs at 6.45 Å and 2/3 at 6.58 Å", "energy_meV_per_magnetic_atom": -0.2}, {"order": "spins opposed in 2/3 of the U–U pairs at 6.45 Å and 1/3 at 6.58 Å", "energy_meV_per_magnetic_atom": 0.0}, {"order": "parallel spins", "energy_meV_per_magnetic_atom": 0}, {"order": "spins opposed in none of the U–U pairs at 6.45 Å and all at 6.58 Å", "energy_meV_per_magnetic_atom": 0.0}]}, "ground_state": {"method": "r²SCAN+U", "program": "dft", "energy_above_hull_meV_per_atom": 98}, "notes_on_the_results": {"notes": ["By their coarse meshes of k-points, the list's energies can be several meV off.", "The lowest orders that were compared lie within 1 meV per magnetic atom of each other, so in this method the crystal would order only below about 10 K, if at all, unless other pairs of spins couple more strongly.", "The magnetic order is undecided, since the lowest states are too close to rank with confidence. One of them has opposed spins and no net moment, and the values are for another.", "This is the lowest state found from five collinear starts. The list's distances and energies, per U, are from rougher runs with fewer k-points, on the structure relaxed from parallel spins. With the full k-points, and relaxed only where that promised a gain, the best other state lies within 0.1 meV per U of it. The list leaves out the state without moments, which lies at +959.", "An order of the f orbitals strains the crystal by up to 2.0% and shifts atoms by up to 0.02 Å, which is averaged out in the structure that is given.", "The electrons with a U may settle in several states, and this is the lowest that a search found in this cell. The orbitals with a U have less symmetry than the starting structure, and the atoms were free to follow. An order of f orbitals can distort a crystal far more here than it really does. A run that starts from free atoms' orbitals, with high parallel spins, ends instead in a metal. That lies 114 meV per atom above the lowest state that a search of the orbitals finds, with both on a starting guess that a learned potential had relaxed and DFT hadn't."]}}